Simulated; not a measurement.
{"formula": "Cu2ZnSiSe2S2", "space_group": "C2", "property": "point defect", "of": {"defect": "S on Se's site"}, "method": {"name": "HSE06 supercell at one k-point, with the atoms held where r²SCAN left them after a search in PBEsol, and corrected for its size", "program": "VASP 6.6.1, with our DFT code for the band gap and the permittivities, and pydefect 0.10.1 for the correction"}, "notes": ["Charges from +2 to −2 were calculated, in a supercell of 48 atoms whose images lie 10.1 Å apart. There, at one mean-value k-point, away from Γ, VASP relaxed 16 defect structures with PBEsol, and then, with r²SCAN, the best at each charge that the defect held. A relaxation stops, often at its first step in the second functional, once it is predicted to gain under 4 meV more in the first or 8 meV in the second, and that gain is counted. One that runs out of steps may have up to 50 meV left. The size correction (after Kumagai and Oba) uses a static permittivity of 9.2 to 10.2 by axis.", "VASP then ran HSE06 on one of the defect's structures and on the perfect cell, with the atoms held. Those are the states that were stable in r²SCAN or might become so, and the hybrid hasn't tested any other charge. The valence-band top is the perfect cell's highest level, moved by r²SCAN's step from its k-point to the true top, and the gap of 2.1 eV is HSE06's by our DFT code.", "An electron that might trap itself beside it wasn't sought. Only the nearest neighbours are listed, so longer bonds may be left out.", "The remaining notes are on the crystal's structure and ground state.", "r²SCAN puts Cu's and Ag's filled d levels too high, so such a compound's gap is typically 0.6 to 1.1 eV too narrow, and can close."], "structure": {"cell": {"a": 12.006, "b": 5.363, "c": 5.373, "beta": 116.04}, "sites": [["Cu", "4c", 0.2502, 0, 0.2811], ["Zn", "2a", 0, 0.4911, 0], ["Si", "2b", 0, 0.0148, 0.5], ["Se", "4c", 0.1277, 0.7682, 0.8631], ["S", "4c", 0.1204, 0.2381, 0.3859]], "relaxed_in": "r²SCAN", "starting_structure": "a calculated one from the Open Quantum Materials Database"}, "values": {"host_band_gap_eV": 2.06, "stable_charges": [0], "transition_levels": []}, "ground_state": {"method": "r²SCAN", "program": "our DFT code", "energy_above_hull_meV_per_atom": 10, "magnetic_order": "none"}, "notes_on_the_results": {"notes": ["The defect is neutral at every Fermi level, with no level found in the gap. No positive state was found to be stable in the gap. No negative state was found to be stable in the gap.", "Counting from the valence-band top, the study from r²SCAN's energies, in the same gap, has no level in the gap.", "At a charge of 0, it has 1 Si at 2.17 Å, 2 Cu at 2.30 Å and 1 Zn at 2.39 Å, where Se had 1 Si at 2.30 Å, 2 Cu at 2.42 Å and 1 Zn at 2.47 Å."], "on_the_method": {"known_error": "This sort of defect wasn't checked systematically, but donors' levels deeper than 0.1 eV were 0.3 eV from measured ones on average, and anion vacancies' 0.5 eV."}}, "run_times": {"this_property": ["Our DFT code, r²SCAN single point (8 atoms, 60 k-points): 18 s on 4 vCPUs (AMD EPYC 7R13).", "Our DFT code, HSE06 single point with band energies (8 atoms, 5×5×5 k-mesh, bands at 2 k-points): 68 s on 16 vCPUs (AMD EPYC).", "Our DFT code, r²SCAN single point with band energies (8 atoms, 128 k-points, bands at 4 k-points): 18 s on 4 vCPUs (Intel Xeon 6975P-C).", "Our DFT code, r²SCAN DFPT Γ-point phonons, permittivity and Born charges with their ground state (8 atoms, 128 k-points, further k-points of its own for the field's response): 6 s on one H100 GPU.", "pydefect, finite-size charge corrections, 14 runs: 2 to 3 s each on 4 vCPUs (Intel Xeon), summing to 31 s.", "Its runs, timed or not, include those on the perfect crystal, and the semilocal search for the defect's structures."]}}